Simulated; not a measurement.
{"formula": "Rb2SrNpTe4", "space_group": "P2/m", "property": "refractive index and optical absorption", "method": {"name": "r²SCAN+rVV10 by independent particles, moved to HSE06's gap, without excitons, local fields, phonons or spin–orbit coupling", "program": "dft", "known_error": "We have no test on magnets, and in our tests on 54 other crystals with direct gaps over 1.2 eV, it missed the refractive index measured below the gap by 3% on average."}, "notes": ["In a magnet one shift for all transitions is crude, and those within an ion's own shell, which colour many such crystals, are missing. With Np, spin–orbit coupling could lower the edge by anything from almost nothing to about 1.2 eV, and no value from this spectrum is corrected for that. If p, d or f levels of Np and Te form a band edge, spin–orbit coupling mixes them, which can brighten a weak or forbidden transition, though not one that parity forbids, and can shrink the spread between polarisations. r²SCAN+rVV10 misplaces the f levels of Np, so the transitions from or to them are unreliable.", "Spin–orbit coupling, which is left out, splits a partly filled f shell, and may change the gap and this spectrum markedly.", "The onsets share the error of HSE06's gap. We have no test on such magnets, and in our tests on four magnetic dioxides of actinides HSE06 missed the measured gap by 0.3 eV on average.", "The remaining notes are on the crystal's structure and ground state.", "A partly filled 5f shell has several states in r²SCAN, and a calculation can end in one that is up to 0.1 eV per atom above the lowest, with another gap and another ranking of the magnetic orders.", "The ground state's moments on neptunium are the spins alone, without the orbital moments that spin–orbit coupling brings. The real moments on neptunium, and their order, may be quite different, or they may vanish.", "r²SCAN+rVV10 can choose the wrong magnetic order, or give one to a crystal that really has none."], "caution": "The crystal's structure or ground state is in some doubt; see the notes after the results.", "values": {"refractive_index_at_long_wavelengths": 2.46, "electronic_permittivity": 6.05, "refractive_index_at_589_nm": 2.53, "refractive_index_at_589_nm_by_polarisation": {"at 31° from c": 2.37, "at 48° from a": 2.42, "along b": 2.79}, "birefringence_at_long_wavelengths": 0.272, "birefringence_at_589_nm": 0.418, "abbe_number": null, "onset_of_direct_absorption_at_1_per_μm_eV": 1.4, "onset_above_band_gap_eV": 0.33, "onset_of_direct_absorption_at_10_per_μm_eV": 1.75, "direct_absorption_at_589_nm_per_μm": 13, "efficiency_of_an_ideal_solar_cell_0.5_μm_thick_by_direct_absorption_percent": 22.4}, "structure": {"cell": {"a": 8.182, "b": 4.633, "c": 8.732, "beta": 107.2}, "sites": [["Rb", "1a", 0, 0, 0], ["Rb", "1e", 0.5, 0.5, 0], ["Sr", "1f", 0, 0.5, 0.5], ["Np", "1g", 0.5, 0, 0.5], ["Te", "2m", 0.2588, 0, 0.7069], ["Te", "2n", 0.2823, 0.5, 0.2983]], "relaxed_in": "r²SCAN+rVV10", "starting_structure": "a calculated one from the Alexandria database"}, "ground_state": {"method": "r²SCAN+rVV10", "program": "dft", "energy_above_hull_meV_per_atom": 48, "magnetic_order": "antiferromagnetic"}, "notes_on_the_results": {"notes": ["Every transition is moved up by 0.67 eV, which makes the least direct gap 1.39 eV, as in HSE06. The band gap in HSE06 is 1.07 eV, and without phonons nothing is absorbed between the two.", "The transition across r²SCAN+rVV10's least direct gap is forbidden or nearly so: its Kane energy 2|p|²/m is under 0.01 eV. The first transition at that point whose mean Kane energy is 1 eV or more lies 1.81 eV higher.", "Some polarisation reaches 1 per μm at 1.39 eV, and at 1.72 eV all of them do, a spread of 0.33 eV. The first polarisation lies along a and the last nearly perpendicular to the ab plane, 81° apart.", "Up to 8 eV, the mean ε₂, smoothed by 0.1 eV, has peaks of 3.0 at 1.8 eV, 5.4 at 4.2 eV and 6.8 at 7.0 eV.", "Light of 589 nm lies above the direct gap, so the index there is the real part of a complex one, which we haven't tested and which can change fast with the wavelength. The mean index doesn't rise from 656 nm to 486, where it is 2.48 and 2.35, so it has no Abbe number.", "Sunlight (AM1.5G) offers 45.0 mA/cm² above the band gap of 1.07 eV, of which a film 500 nm thick on a mirror, with no reflection at its front, absorbs 31.8 by direct transitions. With only the radiative loss of a perfect absorber with that gap, a film's efficiency would be 22.4%. With so indirect a gap a real film also absorbs with a phonon's help, as silicon does, and could be far more efficient.", "The remaining notes are on the crystal's structure and ground state.", "In r²SCAN+rVV10, a gap as narrow as this crystal's is often half the real one, or less."]}, "run_times": {"this_property": ["HSE06 single point with band energies (16 atoms, 15 k-points, bands at 8 k-points, spin-polarised): 31 min on 16 vCPUs (Intel Xeon).", "HSE06 single point with band energies (16 atoms, 15 k-points, bands at 8 k-points, spin-polarised): 14 min on 32 vCPUs (AMD EPYC).", "PBEsol+U single point, 2 runs (16 atoms, 6 k-points, spin-polarised): 23 s to 6.0 min each on 4 vCPUs (Intel Xeon).", "PBEsol+U search for the lowest filling of the orbitals (16 atoms, 6 k-points, spin-polarised, light settings): 3.6 min on 4 vCPUs (Intel Xeon).", "r²SCAN+rVV10 single point with independent-particle optics, 2 runs (16 atoms, 70 k-points, spin-polarised): 51 s (1 k-point for the optics, 63 empty bands) and 27 min (140 empty bands, k·p interpolation between the k-points) on 16 vCPUs (AMD EPYC).", "Together these used 24 vCPU-hours."]}}